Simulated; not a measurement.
{"formula": "AgAuO2", "space_group": "C2/m", "property": "relaxed structure and formation energy", "method": {"name": "r²SCAN+rVV10", "program": "our DFT code", "known_error": "On layered crystals in our tests, it missed measured formation enthalpies by 0.08 eV per atom and volumes by 1.9% on average. Its competing phases and elements may have used any of our builds. Put on one zero, their energies agreed within 0.13 meV per atom in nine of ten, but about one magnetic run in fifty ended in another state."}, "notes": ["A learned potential took the relaxation's first steps, and DFT finished it. No distortion of lower symmetry was looked for, except any that an order of spins or orbitals brings, so the crystal may be unstable against one.", "The values with spin–orbit coupling rest on a further run, with no atom moved. All the others leave it out. In our tests on six compounds, our DFT code and VASP differed by 0.01 eV per atom on average in the coupling's effect on the formation energy.", "The hull is built from a list of measured and predicted phases of these elements, in the same method. Most of those were relaxed by a learned potential and then loosely by DFT, which in a few left the potential's cell as it was.", "In our tests the cohesive energies of 22 transition metals missed by 0.4 eV per atom on average, and a compound carries its elements' errors in proportion.", "A label such as O1 counts that element's sites, in the structure's order.", "The formation energy is relative to fcc Ag, fcc Au and O₂ molecules.", "r²SCAN+rVV10 puts Cu's and Ag's filled d levels too high, so such a compound's gap is typically 0.8 to 1.5 eV too narrow, and can close."], "caution": "Some of these results are doubtful; see the notes after them.", "structure": {"cell": {"a": 13.246, "b": 3.038, "c": 6.191, "beta": 113.37}, "sites": [["Ag", "4i", 0.1276, 0, 0.0125], ["Au", "4i", 0.3708, 0, 0.4835], ["O", "4i", 0.065, 0, 0.2887], ["O", "4i", 0.1955, 0, 0.7445]], "relaxed_in": "r²SCAN+rVV10", "before_relaxation": {"source": "a calculated one from the Alexandria database", "space_group": "C2/m", "cell": {"a": 14.331, "b": 3.106, "c": 6.28, "beta": 114.18}, "sites": [["Ag", "4i", 0.1271, 0, 0.0052], ["Au", "4i", 0.372, 0, 0.492], ["O", "4i", 0.0696, 0, 0.2773], ["O", "4i", 0.1875, 0, 0.7386]]}}, "values": {"formation_energy_eV_per_atom": -0.19, "energy_above_hull_meV_per_atom": 51, "cohesive_energy_eV_per_atom": 3.36, "band_gap_eV": 0.27, "gap_is_direct": false, "least_direct_gap_eV": 0.52, "density_g_per_cm3": 9.78, "volume_Å3_per_atom": 14.29, "magnetic_order": "none", "formation_energy_with_spin_orbit_eV_per_atom": -0.211, "band_gap_with_spin_orbit_eV": 0.32, "least_direct_gap_with_spin_orbit_eV": 0.59, "dimensions_of_bonding": 3, "is_polar": false, "nearest_neighbours_Å": {"Au–O": 2.02, "Ag–O": 2.18}, "neighbours": {"Ag": "5 O (2 at 2.18, 1 at 2.49 and 2 at 2.69 Å, the nearest two 178° apart) and 2 Ag at 3.04 Å", "Au": "4 O at 2.02 Å [AuO₄ square, angles 82 to 98°]", "O1": "2 Au at 2.02 Å and 2 Ag at 2.18 and 2.49 Å", "O2": "2 Au at 2.02 Å and 3 Ag (1 at 2.18 and 2 at 2.69 Å)"}, "shortest_distances_of_other_pairs_Å": {"Au–Au": 3.04, "Ag–Au": 3.38}, "lowest_mixture_of_other_formulas": [{"formula": "AgAu2O4", "space_group": "I4_1/a", "share_of_atoms": 0.808, "formation_energy_eV_per_atom": -0.228, "structure_is_from": "OQMD"}, {"formula": "Ag3O", "space_group": "P-31m", "share_of_atoms": 0.154, "formation_energy_eV_per_atom": -0.144, "structure_is_from": "the Materials Project"}, {"formula": "AgAu", "space_group": "P4/mmm", "share_of_atoms": 0.038, "formation_energy_eV_per_atom": -0.078, "structure_is_by_analogy": true}], "energy_above_that_mixture_meV_per_atom": 19}, "notes_on_the_results": {"notes": ["With a gap as narrow as this crystal's, r²SCAN+rVV10 can put the wrong valley lowest, as it does in Ge.", "Through its 5 O, Ag shares edges with 3 Ag and 1 Au, and corners with 2 Ag (Ag–O–Ag 69°) and 8 Au. Through its 4 O, Au shares edges with 1 Ag and 2 Au, and corners with 8 Ag.", "The crystal lies 51 meV per atom above another structure of this formula, one from the Materials Project in space group P2_1/c. That structure has a formation energy of −0.242 eV per atom and 14.1 Å³ per atom, and is listed with 8 atoms in its primitive cell. On its own mesh of k-points, that structure's gap is 0.8 eV in r²SCAN+rVV10 (a full calculation, which looks between those k-points, may find it up to 1 eV narrower, or closed).", "No lower state came from starting with parallel or opposed spins.", "The band gap is indirect, from a point near k = (0, 0.44, 0.5) to a point near k = (0, 0.31, 0.5). At their nearest, the two edges' k-points lie 0.28 Å⁻¹ apart. The least direct gap lies at a point near k = (0.01, 0.39, −0.49). Here k is in the reciprocal axes of the conventional cell."]}, "run_times": {"relaxation_and_ground_state": ["The learned potential PET-MAD, first guess at the structure, which DFT may not use (8 atoms): 12 s on 4 vCPUs (AMD EPYC).", "Our DFT code, r²SCAN+rVV10 single point, 6 runs (8 atoms): from 6 s (96 k-points) to 17 s (96 k-points, spin-polarised, light settings) on 4 vCPUs, summing to 70 s.", "Our DFT code, r²SCAN+rVV10 relaxation, 3 runs (8 atoms): from 6 s (160 k-points, 2 steps) to 19 s (160 k-points, 10 steps) on 16 vCPUs (AMD EPYC), summing to 35 s.", "Our DFT code, r²SCAN+rVV10 single point with band energies (8 atoms, 200 k-points, bands at 298 k-points): 7 s on 16 vCPUs (AMD EPYC).", "Our DFT code, r²SCAN+rVV10 single point with band energies, 2 runs (8 atoms, 200 k-points): 8 s (bands at 15 k-points) and 11 s (bands at 31 k-points) on 4 vCPUs (AMD EPYC).", "Our DFT code, r²SCAN+rVV10+SOC single point with band energies (8 atoms, 96 k-points, bands at 14 k-points): 7 s on 16 vCPUs (AMD EPYC).", "Together these used 20 vCPU-minutes."]}}